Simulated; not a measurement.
{"fragment": "MoBr2", "formula": "MoBr2", "face": "Mo(110)", "about": "Part of a network of reactions for the thermal atomic layer deposition of Mo on itself. The slab was cut from the crystal at rev-vdW-DF2's lattice (a = 3.149 Å), and is 6.7 Å thick, with its lowest 50% of atoms held. In rev-vdW-DF2's tests of this slab with Cl, CO and an adatom, a finer k-mesh than the energies' moved an energy of adsorption by up to 0.03 eV (1.5%), a wider cell (where the site was the same) by 0.02 eV (0.8%), and more held layers by 0.02 eV (0.9%), where the percentages are of those energies' mean size. ", "method": "Plane-wave PAW DFT. rev-vdW-DF2 made the structures and vibrations, from starts that learned potentials proposed, and r²SCAN+rVV10, optB88-vdW and RPBE are single points on those structures. optB88-vdW is close kin to rev-vdW-DF2, so their agreement shows little, and RPBE has no dispersion, so it binds large fragments too weakly. A star marks what is adsorbed. Each fragment is alone in its cell on a clean face, where a film that grows is crowded and rough. Energies are electronic, with no zero-point energy unless they say so. The slab is Mo64, with its lowest 32 atoms held, in a cell of 1.12 nm² by 22.5 Å, with a dipole correction. Its k-mesh is 2×2 shifted for structures and 3×3 for energies, which are extrapolated from a Gaussian smearing of 0.2 eV. Each energy had a search for lower electronic states. rev-vdW-DF2's also tested for a magnet, and the other methods have spin only where it found one. Free molecules and solids were relaxed in rev-vdW-DF2 too, in cells and meshes of their own, and each method has one cutoff for them and the slab. Atoms count as bonded within 1.22 times the sum of their covalent radii plus 0.1 Å, and hollows of different stacking aren't told apart. Wavenumbers are with the slab held still, so by the reduced mass the stretch of a bond to one of its atoms is too low, by up to about half where that atom is much the lighter.", "search": "The learned potential PET-MAD relaxed 112 starts, which were made by docking it at random sites. It then tried 64 changes to the lowest. Another learned potential relaxed 144 more starts. DFT relaxed 5 of the proposed structures.", "known_errors": ["Against 9 binding energies of H, O and small molecules on Ru, Rh and Ir, derived from measurements, the mean absolute error was 0.33 eV (29% of the mean size) in rev-vdW-DF2, 0.49 (43%) in r²SCAN+rVV10, 0.33 (29%) in optB88-vdW and 0.29 (25%) in RPBE. In rev-vdW-DF2, all of them were too strong. RPBE's error is mostly that of NH₃ and two alkanes, which it binds too weakly or not at all. In rev-vdW-DF2, 7 differences between them of over 0.2 eV (0.61 on average) were 25% off, and 100% had the right sign. So rev-vdW-DF2 missed our pass mark (0.2 eV and 25%, with differences under 50% off and 85% right in sign). Trends between faces are barely tested. No measured case had a halogen, a precursor or a large ligand, or was on Mo or a compound.", "In all 26 whole reactions that were checked against tabulated enthalpies (of metal halides, carbonyls and RuO₄), all four methods put the way from the gaseous precursor to the film too far uphill, by a mean 1.6 to 1.9 eV a molecule (47% to 57% of the mean size). Their spread doesn't show this error, and how it's shared among the steps is unknown.", "A random 75 early fragments were searched again, about three times as hard and from another seed. In rev-vdW-DF2 that found a state over 0.1 eV lower (3% of a mean formation energy) in 6 of them, by at most 0.8 eV. The larger ones among them had had about 50 to 65 starts on PET-MAD, where later ones have 112."], "first_starts_that_became_something_else_on_PET-MAD": {"MoBr* + Br*": 36, "Mo* + 2 Br*": 7}, "formation_energy_eV": {"reaction": "Mo(solid) + 2 HBr(g) → MoBr2* + H2(g)", "rev-vdW-DF2": -3.22, "r²SCAN+rVV10": -3.44, "optB88-vdW": -3.41, "RPBE": -2.48, "range": "0.96 eV, 31% of their mean size (0.22 eV without RPBE)", "signs": "agree"}, "in_rev-vdW-DF2": {"bonded": "Mo to 4 Mo; Br to 1 Mo (×2)", "bonds_to_the_slab_Å": {"Mo1–Mo(s)": [2.45, 2.45, 2.96, 2.96], "Br2–Mo(s)": [2.67], "Br3–Mo(s)": [2.67]}, "own_bonds_Å": {"Mo1–Br2": 2.54, "Mo1–Br3": 2.54}, "bader_charge_e": -0.61, "bader_charges_e": {"Mo1": 0.4, "Br2": -0.51, "Br3": -0.51}, "work_function_eV": {"clean": 4.84, "with_it": 4.73}, "d_band_centre_of_the_bonded_atoms_when_clean_eV": -0.21, "largest_move_of_a_slab_atom_Å": 0.13, "wavenumbers_cm-1": "43 47 57 101 114 120 163 204 242", "poses_and_their_eV_above_it_on_the_structures_mesh": [["Mo to 4 Mo; Br to 3 Mo (×2)", 0.0], ["Mo to 4 Mo; Br to 1 Mo (×2)", 0.0], ["Mo to 4 Mo; Br to 2 Mo; Br to 1 Mo", 0.23]], "structure_Å": "Mo1 0.00 0.00 1.93; Br2 1.96 -1.38 2.77; Br3 -1.96 1.38 2.77; Mo(s) -0.91 -1.28 0.05; Mo(s) -1.89 1.34 0.10; Mo(s) 1.89 -1.34 0.10; Mo(s) 0.91 1.28 0.05"}, "run_times": ["a search for a fragment's poses with the learned potential PET-MAD (67 atoms): 260 s on 16 vCPUs (AMD EPYC).", "relaxations with a learned potential, and not DFT (67 atoms): 19 s on one shared H100.", "rev-vdW-DF2 relaxation of a slab, 6 runs (64 to 67 atoms): 29 to 175 s each on 16 vCPUs (AMD EPYC).", "rev-vdW-DF2 single point on a slab, with a search for lower electronic states, 4 runs (64 to 67 atoms): 19 to 303 s each on 16 vCPUs (AMD EPYC).", "r²SCAN+rVV10 single point on a slab, with a search for lower electronic states, 2 runs (64 to 67 atoms): 123 to 195 s each on 16 vCPUs (AMD EPYC).", "optB88-vdW single point on a slab, with a search for lower electronic states, 2 runs (64 to 67 atoms): 37 to 50 s each on 16 vCPUs (AMD EPYC).", "RPBE single point on a slab, with a search for lower electronic states, 2 runs (64 to 67 atoms): 32 to 40 s each on 16 vCPUs (AMD EPYC).", "rev-vdW-DF2 force constants of an adsorbate by finite differences in the DFT code (67 atoms): 270 s on 16 vCPUs (AMD EPYC)."]}